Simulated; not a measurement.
{"formula": "Sr2CaAlO4F", "space_group": "Fmmm", "property": "elastic stiffness", "method": {"name": "r²SCAN, from the stresses under strains of about 1% with the atoms relaxed, at 0 K", "program": "dft", "known_error": "In our tests of r²SCAN on semiconductors and insulators without moments, the bulk modulus was typically 6% from the measured one (167 crystals), and the shear modulus 4%, mostly too high (57)."}, "notes": ["The constants are the independent ones, in Voigt's notation, with x along a and y in the plane of a and b.", "The first three moduli are a polycrystal's, as Hill's means of Reuss's and Voigt's bounds, and they give the sound speeds and the Debye temperature. The hydrostatic bulk modulus is a single crystal's, in the limit of zero pressure. The minimum conductivity is Cahill's estimate of what vibrations alone would carry in the same solid fully disordered, at high temperature, and isn't the crystal's.", "An elastically stable crystal can still have unstable vibrations.", "The remaining notes are on the crystal's structure and ground state.", "The gap in r²SCAN is typically 20 to 30% too narrow, by our tests."], "structure": {"cell": {"a": 9.25, "b": 9.504, "c": 10.973}, "sites": [["Sr", "8f", 0.25, 0.25, 0.25], ["Sr", "8h", 0, 0.1674, 0], ["Ca", "8g", 0.3316, 0, 0], ["Al", "8i", 0, 0, 0.2496], ["O", "16m", 0, 0.1404, 0.3543], ["O", "16n", 0.1475, 0, 0.1455], ["F", "8e", 0.25, 0.25, 0]], "relaxed_in": "r²SCAN", "starting_structure": "a calculated one from the Materials Project"}, "values": {"bulk_modulus_GPa": 106, "shear_modulus_GPa": 67.6, "young_modulus_GPa": 167, "poisson_ratio": 0.24, "elastically_stable": true, "elastic_constants_GPa": {"C11": 193, "C12": 54.3, "C13": 56.4, "C22": 175, "C23": 74.4, "C33": 224, "C44": 81.5, "C55": 67.1, "C66": 57.5}, "density_g_per_cm3": 4.48, "hydrostatic_bulk_modulus_GPa": 105, "bulk_modulus_bounds_GPa": [105, 107], "shear_modulus_bounds_GPa": [66.9, 68.3], "universal_anisotropy_index": 0.12, "bulk_over_shear_modulus": 1.57, "young_moduli_along_x_y_z_GPa": [170, 143, 186], "linear_compressibilities_along_x_y_z_per_TPa": [3.46, 3.63, 2.39], "longitudinal_sound_speed_km_per_s": 6.62, "transverse_sound_speed_km_per_s": 3.89, "mean_sound_speed_km_per_s": 4.31, "debye_temperature_K": 540, "minimum_lattice_thermal_conductivity_W_per_m_K": 1.4}, "ground_state": {"method": "r²SCAN", "program": "dft", "energy_above_hull_meV_per_atom": 15, "magnetic_order": "none"}, "run_times": {"this_property": ["r²SCAN relaxation in a fixed cell for the elastic constants, 6 runs (18 atoms, 75 k-points): from 12 s (4 steps) to 18 s (5 steps) on 16 vCPUs (AMD EPYC), summing to 87 s."]}}